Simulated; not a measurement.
{"what": "Modifying a surface, as before an etch: Cl replaced by F, on Ge(111), with one Cl on each top Ge atom", "coverage": "3 exchanges in the cell, which is 2.4 per nm², or 1/3 for each (1×1) cell of the unreconstructed face", "series": "The coverage changes, through 1, 3, 6 and 9 in the cell.", "method": "Plane-wave PAW DFT in our DFT code, with a smooth cutoff centred on 570 eV, a Γ-centred 3×3 mesh, a dipole correction, and Gaussian smearing of 0.02 eV, extrapolated to zero. Slabs and gases were relaxed in r²SCAN+rVV10. RPBE, rev-vdW-DF2 and HSE06 are single points on the r²SCAN+rVV10 structures and lattice, and of those only rev-vdW-DF2 has dispersion. The cell keeps the untreated lattice, so a modified layer can be strained. Energies have no zero-point, thermal or spin–orbit terms, and none is a barrier. Each slab's energy had a search for lower electronic states, spin-polarised ones included (a lighter one in HSE06). Each gas is the lowest of a few shapes, in each functional's own lowest spin, which needn't be the measured ground state.", "starting_surface": "Cl₉Ge₅₄H₉, over 124.7 Å². The slab was cut from the bulk crystal, with 3 bilayers and an H-capped back. The lowest bilayer and its H are held.", "search": "Basin hopping with short anneals, on the learned potentials PET-MAD-XS and PET-MAD-S (1.6), which have no spin, tried 8,180 structures, with the added atoms on the surface, in its bonds and beneath it. The lowest structures on like materials were also tried here, first on a learned potential. The surface's own atoms could move, but none was added or lost beyond the exchange, which fixes only the net composition. A structure didn't count if a molecule had come off, if two like added atoms had bonded, if one lay among the held atoms, or if it stood over 6 Å above the starting top. DFT calculated 6 of them and relaxed 2, with PET-MAD-S choosing the optimiser's steps. The lowest in this cell needn't be the real surface's form, nor one that it can reach.", "known_errors": "This kind's check against measurements passed for structures, and missed for energies and levels. In r²SCAN+rVV10, 25 bond lengths of adatoms on metals, Si and Ge were off by a mean 1.3% (0.03 Å), and the commonest site was right in all 30 layers, though for I on Ni(100) the lowest structure was a rebuilt one, and not the measured overlayer. It overbound H, O, Cl and I on metals by a mean 12% of the bond to the free atom (0.41 eV in 14 cases, against a mark of 8%), and by 28% in the four with a halogen. On those 14, rev-vdW-DF2 erred by 12% and RPBE by 5%. They take the lowest calculated coverage, which can be below the measured one. In r²SCAN+rVV10, eight changes of a work function, ionisation energy or electron affinity were off by a mean 38% (0.51 eV, against a mark of 25%), and 11 of 12 measured signs were right. The largest error was 87% (2.6 eV), for O on diamond, where the search found a rebuilt layer that the real surface needn't have. No binding energy was checked on a semiconductor. Against nine measured enthalpies of reactions among main-group gases, the bare electronic energies were off by a mean 2% (0.16 eV) in r²SCAN+rVV10, 8% in RPBE, 5% in rev-vdW-DF2 and 2% in HSE06. Against four of tungsten's fluorides, which also lack spin–orbit coupling, r²SCAN+rVV10 overbound by a mean 7% (0.9 eV). Removal energies haven't been checked against measurements, and aren't etch rates. They can jump by several eV between coverages, with how well the hole heals. Of about 1,600 whose remaining atoms another calculation also reached, a fifth were over 10% lower with the rest in its lowest known form. RPBE's removal energies can be far below the others'. In one test each on Si, TiN and HfO₂, relaxing the slabs in RPBE at its own volume raised them by 1, 5 and 19% (up to 0.65 eV), which closed under a fifth of that difference. A second search, twice as hard and from another seed, ended over 0.05 eV a cell above or below the first in 3 of 78 plain overlayers, and in 33 of 76 rebuilt layers. Those 33 differed by a median 3% of the mean reaction energy (0.04 eV), and four by over 10%. On the same structures and one k-point, VASP differed from our DFT code by a mean 0.7% in both 173 reaction energies (0.01 eV) and 100 removal energies (0.03 eV). ", "lowest_structure_in_r²SCAN+rVV10": "The added atoms lie on the surface, and break none of its back bonds.", "reaction_energies_eV (negative is downhill)": [{"reaction": "Cl(surface) + HF(g) → F(surface) + HCl(g)", "mean_from_the_starting_surface": {"r²SCAN+rVV10": 0.34, "RPBE": 0.17, "rev-vdW-DF2": 0.36, "HSE06": 0.3}, "methods_on_its_sign": "they agree", "mean_from_1_to_3_in_the_cell": {"r²SCAN+rVV10": 0.34, "rev-vdW-DF2": 0.34, "HSE06": 0.29}}, {"reaction": "Cl(surface) + 1/2 F₂(g) → F(surface) + 1/2 Cl₂(g)", "mean_from_the_starting_surface": {"r²SCAN+rVV10": -1.52, "RPBE": -1.62, "rev-vdW-DF2": -1.49, "HSE06": -1.63}, "methods_on_its_sign": "they agree"}], "taking_off_an_atom": {"about": "The energy to take one atom of the surface into the gas, alone or with ligands from within 5 Å. PET-MAD-S ranked up to 12 unlike atoms that have enough within that reach, mostly with only their own and the nearest others, and DFT relaxed what the easiest of those left behind. That had no further search, so each value is an upper bound on its reaction's energy in this cell. A lone atom was taken from a modified site. Bonds and moves are net changes, since a like atom can drop into the hole. Only these products were tried.", "from_this_surface": [{"leaves_as": "GeF(g)", "its_unpaired_electrons_in_r²SCAN+rVV10": 1, "energy_eV": {"r²SCAN+rVV10": 4.6, "RPBE": 2.87, "rev-vdW-DF2": 3.42, "HSE06": 4.48}, "methods_on_the_sign": "they agree", "bonds_cut": {"Ge–Ge": 3}, "its_ligands": "It had 1 of its 1 ligand already.", "atoms_tried": 3, "largest_move_of_the_rest_Å": 0.39, "doubts": ["Some of these results are doubtful; see the notes after them."], "notes_on_the_results": {"doubts": ["It has little or no gap in r²SCAN+rVV10, and the mesh was chosen for a slab with one."]}}, {"leaves_as": "GeF₂(g)", "its_unpaired_electrons_in_r²SCAN+rVV10": 0, "energy_eV": {"r²SCAN+rVV10": 3.23, "RPBE": 1.44, "rev-vdW-DF2": 1.97, "HSE06": 2.98}, "methods_on_the_sign": "they agree", "bonds_cut": {"Ge–Ge": 3, "Ge–F": 1}, "its_ligands": "It had 1 of its 2 ligands, and took 1 from other atoms.", "atoms_tried": 3, "largest_move_of_the_rest_Å": 0.53, "doubts": ["Some of these results are doubtful; see the notes after them."], "notes_on_the_results": {"doubts": ["It has little or no gap in r²SCAN+rVV10, and the mesh was chosen for a slab with one."]}}], "from_the_starting_surface": [{"leaves_as": "GeCl(g)", "its_unpaired_electrons_in_r²SCAN+rVV10": 1, "energy_eV": {"r²SCAN+rVV10": 4.72, "RPBE": 2.79, "rev-vdW-DF2": 3.57, "HSE06": 4.5}, "methods_on_the_sign": "they agree", "bonds_cut": {"Ge–Ge": 3}, "its_ligands": "It had 1 of its 1 ligand already.", "atoms_tried": 1, "largest_move_of_the_rest_Å": 0.38, "doubts": ["Some of these results are doubtful; see the notes after them."], "notes_on_the_results": {"doubts": ["It has little or no gap in r²SCAN+rVV10, and the mesh was chosen for a slab with one."]}}]}, "the_modified_layer": {"about": "All in r²SCAN+rVV10, as means over each group. For the surface's own atoms, two numbers are the values before and after the modification. Bonds are judged by distance. A back bond joins two of the starting surface's atoms, other than H and terminal groups, and counts as broken once it's 25% longer or another atom has gone into it. ICOHP (more negative for a stronger covalent bond, and not a bond energy) and the bond order ICOBI come from our DFT code's own, still provisional projection, and compare only between bonds of the same elements. Bader's charges are left out where their basins are in doubt. Löwdin's depend on the projection, and show only trends.", "added_atoms": [{"atoms": "3 F, bonded to 1 Ge", "height_over_those_Å": 1.74, "Bader_charge_e": -0.7, "Löwdin_charge_e": -0.45, "F–Ge": {"length_Å": 1.741, "ICOHP_eV": -6.98, "ICOBI": 0.69}}], "lowest_and_highest_added_atom_over_the_starting_top_Å": [-0.45, -0.44], "mean_distance_to_the_nearest_like_added_atom_Å": {"F": 4.01}, "the_surface's_atoms": [{"atoms": "3 Ge, bonded to 1 F of the added atoms", "rise_Å": -0.03, "Bader_charge_e": [0.52, 0.72], "change_of_Löwdin_charge_e": 0.29, "back_bonds_an_atom": {"before": 3.0, "kept": 3.0}, "kept_back_bonds": {"to": "Ge", "length_Å": [2.436, 2.433], "ICOHP_eV": [-5.28, -5.4], "ICOBI": [0.861, 0.862]}}], "broken_back_bonds_in_the_cell": 0}, "levels_eV": {"about": "The edges are the highest filled and lowest empty levels on the mesh, from the vacuum over the top face. The whole slab's are often states of its untreated back, so the upper half's take only levels with a third or more of their weight above about the starting slab's middle, and can jump by 1 eV or more as a level crosses that share. They are a thin slab's, which may be surface states, and aren't the bulk's ionisation energy or electron affinity.", "edges": {"r²SCAN+rVV10": {"before": {"whole_slab": [-6.13, -5.42], "upper_half": [-6.13, -5.42]}, "after": {"whole_slab": [-6.41, -5.7], "upper_half": [-6.41, -5.7]}}, "HSE06": {"before": {"whole_slab": [-6.38, -5.29], "upper_half": [-6.38, -5.29]}, "after": {"whole_slab": [-6.68, -5.59], "upper_half": [-6.68, -5.59]}}}, "rise_of_the_vacuum_level_over_the_held_atoms'_potential": {"r²SCAN+rVV10": 0.28, "RPBE": 0.27, "rev-vdW-DF2": 0.27, "HSE06": 0.3}}, "other_structures": {"others_that_r²SCAN+rVV10_relaxed_to_within_0.01_to_0.2_eV_a_cell": 0, "some_with_other_sites_or_bonds (which needn't be the next lowest)": [{"r²SCAN+rVV10_energy_above_this_one_eV_a_cell": 1.03, "added_atoms": "3 F bonded to 1 Ge. Broken bonds of the surface's own: 1. New ones: 1."}]}, "structure": {"about": "Relaxed in r²SCAN+rVV10, in Cartesian Å, and without its 45 deepest atoms.", "cell": [[12.0, 0.0, 0.0], [-6.0, 10.392, 0.0], [0.0, 0.0, 30.0]], "added": ["F 0.00 6.93 12.55", "F 2.00 3.46 12.55", "F 6.01 3.46 12.55"], "others": ["Cl 8.01 6.91 12.99", "Cl 0.01 0.02 12.99", "Cl 3.97 6.88 12.99", "Cl -1.98 3.48 12.99", "Cl 7.98 0.00 12.99", "Cl 4.01 0.03 12.99", "Ge 8.00 6.93 10.84", "Ge 6.00 10.39 10.84", "Ge 4.00 6.93 10.84", "Ge 10.00 3.46 10.84", "Ge 8.00 0.00 10.84", "Ge 4.00 0.00 10.84", "Ge 0.00 6.93 10.81", "Ge 2.00 3.46 10.81", "Ge 6.00 3.46 10.81", "Ge 6.00 8.08 10.07", "Ge -2.01 8.09 10.07", "Ge -0.01 4.62 10.06", "Ge 10.00 1.15 10.06", "Ge 2.01 8.09 10.06", "Ge 4.00 4.62 10.06", "Ge 8.01 4.62 10.06", "Ge 2.00 1.15 10.06", "Ge 6.00 1.15 10.05"]}, "beyond_DFT": {"method": "The RPA is exact exchange and the random-phase approximation's correlation on PBEsol's orbitals, in our DFT code, as single points without spin on the r²SCAN+rVV10 structures, and rSE adds renormalised single excitations. The slabs have one shifted k-point, or 2×2 where that needed a large correction, and 10 Å or more of vacuum, and the response a cutoff of 200 eV, with our DFT code's own corrections for the mesh and that cutoff. A 2×2 mesh moved three such energies by at most 2%, and six with large corrections by 1 to 22% (about 0.02 eV at most). 400 eV moved three on Si(100) by about 1%. These values haven't been checked against measurements.", "k_mesh": "1×1", "reaction": "Cl(surface) + HF(g) → F(surface) + HCl(g)", "mean_from_the_starting_surface_eV": {"RPA": 0.39, "RPA+rSE": 0.23}}, "run_times": ["r²SCAN+rVV10 relaxation of the starting surface in our DFT code, with other functionals' single points (72 atoms): 1,646 s on 16 vCPUs (AMD EPYC 9755).", "r²SCAN+rVV10 relaxations of a gas in our DFT code, with other functionals' single points, 7 runs (2 to 3 atoms): 93 to 1,851 s each on 8 vCPUs (AMD EPYC).", "relaxations with the treatment undone, on the learned potential PET-MAD-S (1.6): 56 s on 16 vCPUs (AMD EPYC 9755).", "r²SCAN+rVV10 relaxations of the surfaces that products leave behind, in our DFT code, with other functionals' single points (70 atoms): 3,353 s on 16 vCPUs (AMD EPYC).", "HSE06 single points in our DFT code, from r²SCAN+rVV10's states, 2 runs (70 atoms): 119 to 161 s each on one H100.", "basin hopping on the learned potentials PET-MAD-XS and PET-MAD-S (1.6), 2 runs (72 atoms): 507 to 679 s each on 16 vCPUs (AMD EPYC).", "r²SCAN+rVV10 relaxations of a coverage's candidates in our DFT code, with other functionals' single points (72 atoms): 2,915 s on 16 vCPUs (Intel Xeon).", "relaxations with a learned potential, and not DFT (72 atoms): 1 s on one shared H100.", "r²SCAN+rVV10 relaxations of the surfaces that products leave behind, in our DFT code, with other functionals' single points (70 atoms): 7,340 s on 32 vCPUs (Intel Xeon 6975P-C).", "a look for atoms to remove, on the learned potential PET-MAD-S (1.6): 25 s on 32 vCPUs (AMD EPYC 9755).", "the RPA on PBEsol's orbitals, in our DFT code, 3 runs (2 to 72 atoms): 12 to 59 s each on one H100.", "the RPA on PBEsol's orbitals, in our DFT code (2 atoms): 10 s on one H200."]}